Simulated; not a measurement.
{"formula": "NaSi2O4(OH)·H2O", "space_group": "Fdd2", "property": "orbital make-up of the electronic states", "method": {"name": "r²SCAN, with Löwdin's projections of the states", "program": "our DFT code", "known_error": "In our tests on 61 crystals, our DFT code and VASP agreed within 0.05 eV on a centre and 1 point on a share nine times in ten, but another choice of orbitals often changes a share by 10 to 60% of itself, and typically moves a centre by 0.1 eV, or by 0.3 for an early metal's d and 0.7 for a metal's p."}, "notes": ["Our DFT code projects the states on free atoms' orbitals, made orthogonal by Löwdin's method, and our own script averages over energy, so counts and shares are approximate.", "A shell's centre is the mean energy of the middle 80% of its filled states, over all its element's atoms, and its marks are the means around their 10% and 90% points. Its count includes its share of the bonds, so a formally empty shell has one too.", "What a shell has below the lowest energy that is counted, as in the 2s bands of N, O and F, is left out, so its count can be short.", "Energies are from the valence-band top, and states are counted down to −12 eV. A shell may have gaps between its marks, so its centre is a mean and needn't be a level. Weight in a distant band can pull a mark far out, and the centre too.", "The shares of the highest filled and the lowest empty state are means over any states that are degenerate with them. Those within 0.3 eV can differ, since a flatter band nearby can outweigh that state.", "The remaining notes are on the crystal's structure and ground state.", "The gap in r²SCAN is typically 20 to 30% too narrow, by our tests."], "caution": "Some of these results are doubtful; see the notes after them.", "structure": {"cell": {"a": 15.942, "b": 18.212, "c": 7.116}, "sites": [["Na", "16b", 0.1104, 0.0119, 0], ["H", "16b", 0.0038, 0.38, 0.6067], ["H", "16b", 0.0158, 0.3866, 0.389], ["H", "16b", 0.0888, 0.4255, 0.171], ["Si", "16b", 0.0249, 0.1588, 0.5127], ["Si", "16b", 0.1038, 0.2734, 0.7589], ["O", "16b", 0.0086, 0.4153, 0.5056], ["O", "16b", 0.0147, 0.3139, 0.8097], ["O", "16b", 0.0431, 0.3536, 0.1706], ["O", "16b", 0.0785, 0.0862, 0.4553], ["O", "16b", 0.0919, 0.2246, 0.5683], ["O", "16b", 0.1196, 0.4745, 0.1869]], "relaxed_in": "r²SCAN", "starting_structure": "a measured one from the Crystallography Open Database"}, "values": {"filled_shells": {"H 1s": {"electrons_per_atom": 0.4, "centre_eV": -5.97, "lower_mark_eV": -6.9, "upper_mark_eV": -3.2}, "Si 3p": {"electrons_per_atom": 0.9, "centre_eV": -4.48, "lower_mark_eV": -7.0, "upper_mark_eV": -1.7}, "O 2p": {"electrons_per_atom": 5.2, "centre_eV": -2.63, "lower_mark_eV": -6.6, "upper_mark_eV": -0.3}}, "shares_within_0.3_eV_of_the_valence_band_top_percent": {"O 2p": 96, "Si 3p": 2, "the rest": 2}, "shares_within_0.3_eV_of_the_conduction_band_bottom_percent": {"H 1s": 9, "O 2p": 2, "Si 3p": 1, "the rest": 88}, "shares_of_the_highest_filled_state_percent": {"O 2p": 97, "Si 3p": 1, "the rest": 1}, "shares_of_the_lowest_empty_state_percent": {"H 1s": 8, "O 2p": 1, "the rest": 91}}, "ground_state": {"method": "r²SCAN", "program": "our DFT code", "energy_above_hull_meV_per_atom": 0, "magnetic_order": "none"}, "notes_on_the_results": {"notes": ["The rest of the states lies in shells that aren't named, such as most elements' outer s, or in no orbital, as between the atoms. At the conduction-band bottom it is so large that the named shells are a poor description. Most metals' empty p shells aren't projected on, so their neighbours' counts and shares take in part of that weight."]}, "run_times": {"this_property": ["Our DFT code, r²SCAN single point with density of states (48 atoms, 4×4×4 k-mesh, 9×9×9 k-mesh for the density of states): 1.8 min on 16 vCPUs (AMD EPYC)."]}}